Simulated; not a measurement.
{"formula": "Y2HfS5", "space_group": "Cmcm", "property": "relaxed structure and formation energy", "method": {"name": "r²SCAN+rVV10", "program": "dft"}, "notes": ["A learned potential took the relaxation's first steps, and DFT finished it. No distortion of lower symmetry was looked for, except any that an order of spins or orbitals brings, so the crystal may be unstable against one.", "The values with spin–orbit coupling rest on a further run, with no atom moved. All the others leave it out.", "The hull is built from a list of measured and predicted phases of these elements, in the same method. Most of those were relaxed by a learned potential and then loosely by DFT, which in a few left the potential's cell as it was.", "In our tests the cohesive energies of 22 transition metals missed by 0.4 eV per atom on average, and a compound carries its elements' errors in proportion.", "A label such as S1 counts that element's sites, in the structure's order.", "The gap in r²SCAN+rVV10 is typically 20 to 30% too narrow, by our tests."], "structure": {"cell": {"a": 5.177, "b": 12.996, "c": 12.648}, "sites": [["Y", "8f", 0, 0.1456, 0.0621], ["Hf", "4c", 0, 0.8082, 0.25], ["S", "4c", 0, 0.2659, 0.25], ["S", "8f", 0, 0.0493, 0.6231], ["S", "8f", 0, 0.31, 0.5842]], "relaxed_in": "r²SCAN+rVV10", "before_relaxation": {"source": "a calculated one from the Alexandria database", "space_group": "Cmcm", "cell": {"a": 5.191, "b": 13.148, "c": 12.744}, "sites": [["Y", "8f", 0, 0.1452, 0.0615], ["Hf", "4c", 0, 0.8099, 0.25], ["S", "4c", 0, 0.2651, 0.25], ["S", "8f", 0, 0.0489, 0.6231], ["S", "8f", 0, 0.3074, 0.585]]}}, "values": {"formation_energy_eV_per_atom": -2.091, "energy_above_hull_meV_per_atom": 116, "cohesive_energy_eV_per_atom": 5.94, "band_gap_eV": 2.14, "gap_is_direct": false, "least_direct_gap_eV": 2.36, "density_g_per_cm3": 4.03, "volume_Å3_per_atom": 26.59, "magnetic_order": "none", "formation_energy_with_spin_orbit_eV_per_atom": -2.09, "band_gap_with_spin_orbit_eV": 2.13, "least_direct_gap_with_spin_orbit_eV": 2.34, "dimensions_of_bonding": 3, "is_polar": false, "nearest_neighbours_Å": {"Hf–S": 2.45, "Y–S": 2.65}, "neighbours": {"Y": "6 S at 2.65 to 2.85 Å", "Hf": "6 S (2 at 2.45, 2 at 2.60 and 2 at 2.65 Å) [HfS₆ octahedron, angles 82 to 108°]", "S1": "2 Hf at 2.65 Å and 2 Y at 2.85 Å", "S2": "1 Hf at 2.45 Å and 2 Y at 2.65 and 2.66 Å", "S3": "1 Hf at 2.60 Å and 3 Y (2 at 2.67 and 1 at 2.83 Å)"}, "shortest_distances_of_other_pairs_Å": {"Y–Hf": 3.99}, "lowest_mixture_of_other_formulas": [{"formula": "Y2S3", "space_group": "Pnma", "share_of_atoms": 0.625, "formation_energy_eV_per_atom": -2.427, "structure_is_from": "the Materials Project"}, {"formula": "HfS2", "space_group": "P-3m1", "share_of_atoms": 0.375, "formation_energy_eV_per_atom": -1.806, "structure_is_from": "the Materials Project"}], "energy_above_that_mixture_meV_per_atom": 103}, "measured": ["Measured on Y2HfS5 (Pnma): volume 19.96 Å³/atom (diffraction)."], "notes_on_the_results": {"notes": ["Through its 6 S, Y shares edges with 3 Y and 3 Hf, and corners with 3 Y (Y–S–Y 113 to 152°) and 1 Hf. Through its 6 S, Hf shares edges with 6 Y, and corners with 2 Y and 2 Hf (Hf–S–Hf 156°).", "The formation energy is relative to hcp Y (ferromagnetic in r²SCAN+rVV10, unlike the real metal; the moments lower that metal by about 40 meV per Y atom), hcp Hf and orthorhombic S₈.", "The crystal lies 116 meV per atom above another structure of this formula, a measured one (COD 2106527) in space group Pnma. That structure has a formation energy of −2.207 eV per atom and 20.0 Å³ per atom, and is listed with 32 atoms in its primitive cell. On its own mesh of k-points, that structure's gap is 1.5 eV in r²SCAN+rVV10.", "The Y₂S₃ in the mixture lies 10 meV per atom below a measured form, which is in space group P2_1/m (COD 4030479).", "No moments survive from a start with parallel spins.", "The band gap is indirect, from Γ to a point near k = (0.14, 1, 0). The least direct gap lies at Γ. Here k is in the reciprocal axes of the conventional cell."], "on_the_method": {"known_error": "On compounds with a large volume per atom in our tests, it missed measured formation enthalpies by 0.06 eV per atom and volumes by 1.7% on average. Its competing phases and elements may have used any of our builds. Put on one zero, their energies agreed within 0.13 meV per atom in nine of ten, but about one magnetic run in fifty ended in another state."}}, "run_times": {"relaxation_and_ground_state": ["The learned potential PET-MAD, first guess at the structure, which DFT may not use (16 atoms): 10 s on 4 vCPUs (Intel Xeon).", "r²SCAN+rVV10 single point, 3 runs (16 atoms): from 10 s (16 k-points) to 21 s (80 k-points) on 4 vCPUs, summing to 46 s.", "r²SCAN+rVV10 relaxation (16 atoms, 24 k-points, 6 steps): 11 s on 16 vCPUs (AMD EPYC).", "r²SCAN+rVV10 single point with band energies (16 atoms, 24 k-points, bands at 50 k-points): 10 s on 16 vCPUs (AMD EPYC).", "r²SCAN+rVV10 single point with band energies (16 atoms, 24 k-points, bands at 11 k-points): 18 s on 4 vCPUs (Intel Xeon).", "r²SCAN+rVV10+SOC single point with band energies (16 atoms, 16 k-points, bands at 12 k-points): 16 s on 16 vCPUs (AMD EPYC).", "Together these used 15 vCPU-minutes."]}}